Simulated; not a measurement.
{"formula": "Ba4SiAs4", "space_group": "P4_2/nmc", "property": "band gap", "method": {"name": "HSE06, without phonons or spin–orbit coupling, but for the values that name the coupling", "program": "dft", "known_error": "In our tests on 27 semiconductors to which it gave under 1 eV, HSE06 missed the measured gap by 0.2 eV on average."}, "notes": ["HSE06's band edges were sought on its k-mesh, at points where the ground state's bands lie at or near their edges, and where its own levels pointed to a narrower gap. So a place that symmetry doesn't fix is usually taken from those bands, and is only rough.", "In our tests on 16 gaps under 4 eV, HSE06 with the coupling was 0.2 eV narrower than measured on average, and it can be 1 eV narrower in an ionic crystal.", "Coordinates of k are in the reciprocal axes of the conventional cell."], "caution": "The crystal's structure or ground state is in some doubt; see the notes after the results.", "structure": {"origin_choice": 2, "cell": {"a": 9.333, "c": 6.796}, "sites": [["Ba", "8g", 0.25, 0.019, 0.5671], ["Si", "2a", 0.75, 0.25, 0.75], ["As", "8g", 0.25, 0.533, 0.0564]], "relaxed_in": "r²SCAN+rVV10", "starting_structure": "a calculated one from the Alexandria database"}, "values": {"band_gap_eV": 0.87, "gap_type": "indirect", "valence_top_at": "Γ", "conduction_bottom_at": "near k = (0, 0, 0.25)", "least_direct_gap_eV": 0.95, "least_direct_gap_at": "near k = (0, 0, 0.2)", "band_gap_with_spin_orbit_eV": 0.82}, "ground_state": {"method": "r²SCAN+rVV10", "program": "dft", "energy_above_hull_meV_per_atom": 31, "band_gap_eV": 0.51, "magnetic_order": "none"}, "notes_on_the_results": {"notes": ["At their nearest, the two edges' k-points lie 0.23 Å⁻¹ apart.", "The gap with spin–orbit coupling is HSE06's, less the 0.05 eV that the coupling takes from the gap in r²SCAN on this structure.", "The remaining notes are on the crystal's structure and ground state.", "The crystal lies 31 meV per atom above another structure of this formula, a measured one (COD 1536002) in space group P-43n."]}, "run_times": {"this_property": ["HSE06 single point with band energies (18 atoms, 36 k-points, bands at 4 k-points): 25 s on 32 vCPUs (AMD EPYC).", "r²SCAN single point, 2 runs (18 atoms): 12 s (16 k-points) and 20 s (72 k-points) on 4 vCPUs (AMD EPYC).", "r²SCAN single point with band energies, 2 runs (18 atoms, 54 k-points): 10 s (bands at 15 k-points) and 17 s (bands at 44 k-points) on 16 vCPUs (AMD EPYC).", "r²SCAN+SOC single point with band energies (18 atoms, 24 k-points, with a search for the band edges over many further k-points): 30 s on 16 vCPUs (AMD EPYC).", "Together these used 31 vCPU-minutes.", "Of these, the runs added for a study of the band edges with spin–orbit coupling (methods run: r²SCAN, r²SCAN+SOC) used 17 vCPU-minutes.", "A calculation may also rest on runs that weren't added for it."]}}